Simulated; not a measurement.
{"formula": "Tl3In3VBr8", "space_group": "R-3m", "property": "effective masses", "method": {"name": "r²SCAN+U+rVV10 without spin–orbit coupling or phonons, as the bare bands' conductivity masses, averaged over each edge's carriers at 300 K", "program": "The DFT code and BoltzTraP2 26.3.1", "known_error": "We have no test on magnets, whose masses depend strongly on the functional and the U."}, "notes": ["A carrier's mass is the harmonic mean over directions.", "The distance to the next band is the least at one k-point, among the states within 0.1 eV of the edge.", "The masses are averaged over magnetic domains.", "Spin–orbit coupling on its heavy atoms can change the masses markedly.", "The moments are held in their order, which a real crystal may have lost at 300 K. Another order, even of nearly the same energy, can halve or double a heavy mass.", "These masses can depend strongly on the U, and with the same U two codes differed by a quarter in one of our tests. Real carriers in such a crystal may hop as small polarons, which are left out.", "The remaining notes are on the crystal's structure and ground state.", "In our tests on five chlorides and bromides, the gap in r²SCAN with a U was up to 1.5 eV too narrow.", "With spin–orbit coupling a gap in r²SCAN+U+rVV10 is usually too narrow, so it needn't be nearer the real one than the gap without.", "r²SCAN+U+rVV10 can choose the wrong magnetic order, or give one to a crystal that really has none."], "caution": "The crystal's structure or ground state is in some doubt; see the notes after the results.", "values": {"electron_mass_mₑ": 0.3, "electron_density_of_states_mass_mₑ": 0.29, "effective_density_of_conduction_states_at_300_K_per_cm3": 3.9e+18, "distance_to_the_next_conduction_band_of_its_spin_eV": 0.37, "hole_mass_mₑ": 1.2, "hole_masses_by_direction_mₑ": {"in the ab plane": 1.3, "along c": 1.0}, "hole_density_of_states_mass_mₑ": 1.6, "effective_density_of_valence_states_at_300_K_per_cm3": 5.3e+19, "distance_to_the_next_valence_band_of_its_spin_eV": 0.0}, "structure": {"cell": {"a": 9.18, "c": 22.548}, "sites": [["Tl", "9d", 0.5, 0, 0.5], ["In", "9e", 0.5, 0, 0], ["V", "3a", 0, 0, 0], ["Br", "6c", 0, 0, 0.2509], ["Br", "18h", 0.1389, 0.8611, 0.0688]], "relaxed_in": "r²SCAN+U+rVV10 (U = 1 eV on V)", "starting_structure": "a calculated one from the Alexandria database"}, "ground_state": {"method": "r²SCAN+U+rVV10", "program": "dft", "energy_above_hull_meV_per_atom": 78, "magnetic_order": "antiferromagnetic", "kind_of_order_is_decided_in_this_method": false}, "notes_on_the_results": {"notes": ["The magnetic cell is twice as large as the crystal's primitive cell. That folds the bands, so the next band can be the same one, brought from another wavevector.", "The remaining notes are on the crystal's structure and ground state.", "The magnetic order is undecided, since the lowest states are too close to rank with confidence. The spins lie 9.2 Å or more apart and hardly couple, so they would be paramagnetic at all but the lowest temperatures.", "The gap depends on the order: in r²SCAN+U+rVV10 and on the same k-points, another state, with a net moment of 3.0 μB per formula unit, has a gap that is 0.18 eV narrower.", "The ground state's band edges weren't searched for again with spin–orbit coupling, so its gap with that may be too wide."]}, "run_times": {"this_property": ["r²SCAN+U+rVV10 single point with band energies, 6 runs (30 atoms, 32 k-points, spin-polarised): from 80 s (bands at 21 k-points) to 8.5 min (bands at 320 k-points) on 16 vCPUs (Intel Xeon), summing to 35 min.", "BoltzTraP2, band interpolation and Boltzmann transport (30 atoms, 14 bands, 527 irreducible k-points): 9 s on 4 vCPUs (Intel Xeon).", "Together these used 9.2 vCPU-hours."]}}